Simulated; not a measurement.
{"material": "amorphous Si₂N₂O", "defect": "P in place of O", "method": "These results are calculated by density functional theory, in the hybrid HSE06 unless a key names another functional. The film is modelled by 6 periodic cells, with no surface, which were chosen from 32 for a low energy, a wide gap and few dangling bonds. First the learned potential PET-MAD-S 1.6 quenched 1 from the melt at about 60 K/ps, with springs to keep hot anions from pairing; learned NEP potentials quenched 5 from the melt at about 4 K/ps and a chosen density, with springs against gas molecules, and the learned PET-MAD-S 1.6 annealed those. r²SCAN then aged each by keeping whichever of over 100 local disturbances lowered it, and r²SCAN+rVV10 relaxed it to zero stress. Plain r²SCAN then relaxed its atoms once more. Each site is a random O atom of a cell. The film only relaxes about the defect, and isn't melted or annealed with it, so an impurity that was there during growth may be bonded otherwise. Our plane-wave PAW DFT code relaxed each charge at fixed volume and spin, first in r²SCAN (500 eV) from distorted starts and from the neighbouring charges' structures, and then in HSE06 (450 eV) from the best of those, at the k-point (¼, ¼, ¼), with Γ too for the band edges. Spin–orbit coupling and zero-point motion are left out. Charged cells have Kumagai and Oba's correction, and vertical levels that of Gake et al., both in our own code, with the film's dielectric constants from perturbation theory in r²SCAN, at Γ in one to three of its cells.", "known_error": "In our tests, mostly on vacancies, H and main-group guests in oxides and nitrides, a site's thermodynamic level in HSE06 moved by 0.05 eV in VASP at the same structures (root mean square), by 0.2 in a cell four times as large, and by 0.2 with 60% more starts, which moved a mean of six sites by 0.1. Most hardly moved, and a few by 1 eV or more. Those starts moved HSE06's vertical levels by 0.4 eV, and formation energies in both HSE06 and r²SCAN by 0.2, apart from two sites in Si₃N₄. Where we compared them, HSE06's gaps of such cells lay from about 1.5 eV under measured ones (SiO₂ and AlN) to about 1 over (Nb₂O₅), so whether a level near an edge is in a real film's gap isn't settled.", "check_against_measurements": "We found no measured level of an identified defect in an amorphous nitride. In HSE06, eleven vertical levels in amorphous oxides were 0.9 eV from measured absorption, photoemission and detrapping energies (root mean square), which misses our bar of 0.6, though an absorption also has the attraction that these leave out. The error in a change was 1.2 eV, against 2.1 for predicting none. HSE06's thermodynamic levels in two silicate glasses failed against redox potentials in melts: under 80% of pairs were in order, and changes were worse than predicting none. A melt compensates each charge and these cells don't, and the errors follow the defect's charge, by about 1 eV for each unit.", "definitions": "A level is the Fermi level at which two relaxed charges are equal in energy, whatever barrier lies between them. A vertical level keeps the atoms of its first charge, and has no attraction between electron and hole. Each method's edges are its own highest filled and lowest empty levels of the same cell with nothing added. They can be tail states, and they and the film's own traps can lie on the miscoordinated atoms that a fast quench leaves. U is the level at which a charge gains an electron less that at which it loses one. It is given only at sites where every carrier is on or beside the defect, so its mean needn't be the difference of the mean levels. A carrier counts as spread if under about half of it lies in a sphere of 15 atoms' volume. So small a cell can't hold a shallow, hydrogen-like state. A state with no unpaired electron is spin-restricted. Each method has its own state of each charge, which is the lowest that it found, except that one with a spread carrier has to be 0.7 eV lower to count, and one with a carrier trapped elsewhere 0.5 eV. Charges that weren't tried can be lower, as the film itself can trap further carriers. A bond is any contact within 0.45 Å of the covalent radii's sum that no third atom bridges at over 80°. Formation energies have the Fermi level at the method's own valence edge, and exchange atoms with black P and O₂ molecules. They leave out what the glass itself gained, where undoing the defect shows a gain. An atom's spin or share is that in its Voronoi cell.", "charges_tried": ["+1", "0", "−1"], "site": "1 of 6", "place_angstrom": [6.84, 0.93, 8.58], "bonds_of_the_O_that_was_there_in_r2scan": "Si at 1.62, Si at 1.63 Å", "the_host_cells_atoms_by_number_of_bonds_in_r2scan": {"N": {"3": 44}, "O": {"2": 22}, "Si": {"4": 44}}, "structure_before_relaxing_made_from_the_r2scan_host": {"lattice_angstrom": [[11.022, -0.137, 0.061], [-0.137, 10.921, 0.035], [0.061, 0.035, 10.791]], "positions_angstrom": {"N1": [3.45, 0.89, 3.95], "N2": [7.99, 3.3, 9.17], "N3": [1.53, 9.65, 4.34], "N4": [6.12, 5.06, 7.89], "N5": [3.49, 0.44, 9.02], "N6": [10.26, 2.83, 3.14], "N7": [5.55, 7.4, 6.23], "N8": [6.37, 1.04, 4.39], "N9": [5.03, 4.61, 10.49], "N10": [3.64, 9.05, 10.58], "N11": [4.93, 0.68, 6.58], "N12": [4.88, 2.7, 8.5], "N13": [4.54, 2.79, 2.05], "N14": [6.62, 2.12, 0.44], "N15": [1.38, 8.79, 1.58], "N16": [0.16, 9.2, 6.72], "N17": [6.08, 4.74, 2.17], "N18": [4.64, 6.94, 9.14], "N19": [0.5, 1.02, 10.42], "N20": [4.67, 9.4, 4.94], "N21": [1.73, 7.89, 9.53], "N22": [10.86, 1.03, 7.78], "N23": [0.22, 6.28, 5.93], "N24": [6.95, 2.76, 6.6], "N25": [2.53, 2.38, 7.16], "N26": [7.3, 9.43, 4.46], "N27": [10.36, 9.59, 9.31], "N28": [8.84, 5.11, 7.34], "N29": [10.56, 7.89, 3.03], "N30": [3.05, 0.75, 0.91], "N31": [2.53, 7.8, 6.18], "N32": [8.3, 6.75, 2.13], "N33": [10.37, 7.36, 0.24], "N34": [9.1, 0.98, 10.05], "N35": [9.21, 7.87, 5.26], "N36": [0.75, 1.43, 5.12], "N37": [8.6, 5.72, 10.04], "N38": [2.05, 6.96, 3.7], "N39": [0.64, 3.85, 7.04], "N40": [9.26, 0.19, 4.24], "N41": [9.79, 4.44, 0.94], "N42": [3.1, 6.57, 0.95], "N43": [4.09, 9.12, 7.78], "N44": [10.11, 7.2, 8.21], "O45": [8.88, 10.09, 6.84], "O46": [9.87, 9.85, 1.2], "O47": [10.54, 3.34, 9.5], "O48": [2.37, 10.61, 6.56], "O49": [6.06, 7.17, 3.55], "O50": [3.49, 4.93, 3.18], "O51": [5.25, 3.57, 4.64], "O52": [3.29, 4.76, 8.22], "O53": [2.64, 5.07, 5.75], "O54": [0.96, 5.16, 2.22], "O55": [7.74, 3.3, 3.99], "O56": [2.48, 2.73, 9.91], "O57": [1.22, 2.88, 1.32], "O58": [0.76, 0.7, 2.84], "O59": [7.61, 0.08, 2.02], "O60": [5.17, 0.2, 2.26], "O61": [9.73, 3.52, 5.61], "O62": [5.55, 10.76, 10.72], "O63": [5.86, 6.99, 0.84], "O64": [9.43, 5.41, 3.97], "O65": [7.38, 7.38, 8.23], "Si66": [5.92, 6.76, 7.84], "Si67": [9.25, 3.81, 4.11], "Si68": [10.39, 4.69, 6.56], "Si69": [5.65, 3.52, 0.91], "Si70": [5.9, 1.73, 7.52], "Si71": [6.59, 2.67, 4.93], "Si72": [6.59, 6.4, 2.18], "Si73": [6.31, 0.56, 1.16], "Si74": [4.82, 4.06, 3.15], "Si75": [1.79, 0.45, 4.12], "Si76": [10.37, 7.54, 6.53], "Si77": [-0.01, 8.1, 9.4], "Si78": [3.89, 10.71, 10.58], "Si79": [7.62, 0.06, 3.66], "Si80": [3.29, 2.1, 8.67], "Si81": [8.79, 9.6, 5.28], "Si82": [3.92, 1.23, 2.32], "Si83": [9.26, 6.14, 0.75], "Si84": [4.81, 4.37, 8.78], "Si85": [4.87, 0.24, 4.88], "Si86": [9.22, 4.12, 10.12], "Si87": [6.03, 8.3, 4.73], "Si88": [10.08, 10.69, 10.61], "Si89": [1.87, 6.44, 5.35], "Si90": [4.15, 8.36, 6.25], "Si91": [1.65, 9.28, 5.99], "Si92": [9.28, 7.0, 3.66], "Si93": [0.86, 2.12, 6.69], "Si94": [7.5, 4.04, 7.65], "Si95": [10.61, 1.26, 3.86], "Si96": [2.34, 4.12, 7.06], "Si97": [3.67, 10.72, 7.55], "Si98": [4.69, 6.29, 10.82], "Si99": [10.53, 1.73, 9.34], "Si100": [10.69, 8.48, 1.47], "Si101": [2.33, 8.04, 0.41], "Si102": [8.66, 6.42, 8.5], "Si103": [7.6, 1.76, 9.76], "Si104": [0.05, 3.86, 1.82], "Si105": [10.28, 10.24, 7.7], "Si106": [1.23, 8.39, 3.25], "Si107": [1.76, 1.75, 0.3], "Si108": [2.42, 5.86, 2.42], "Si109": [3.47, 8.23, 9.07], "P110": [6.84, 0.93, 8.58]}}, "gap_in_hse06_ev": 5.14, "gap_in_r2scan_ev": 4.16, "levels": [{"charges": "+1/0", "above_valence_edge_in_hse06_ev": 2.11, "below_conduction_edge_in_hse06_ev": 3.03, "above_valence_edge_in_r2scan_ev": 1.34}, {"charges": "0/−1", "above_valence_edge_in_hse06_ev": 3.19, "below_conduction_edge_in_hse06_ev": 1.94, "above_valence_edge_in_r2scan_ev": 2.55}], "vertical_levels": [{"from_charge": "+1", "to_charge": "0", "above_valence_edge_in_hse06_ev": 4.01, "below_conduction_edge_in_hse06_ev": 1.12}, {"from_charge": "0", "to_charge": "+1", "above_valence_edge_in_hse06_ev": 0.43, "below_conduction_edge_in_hse06_ev": 4.71}, {"from_charge": "0", "to_charge": "−1", "above_valence_edge_in_hse06_ev": 4.03, "below_conduction_edge_in_hse06_ev": 1.1}, {"from_charge": "−1", "to_charge": "0", "above_valence_edge_in_hse06_ev": 2.37, "below_conduction_edge_in_hse06_ev": 2.76}], "u_by_charge_in_hse06_ev": {"0": 1.09}, "states_in_hse06": [{"charge": "+1", "unpaired_electrons": 0, "carriers": "on or beside the defect", "lowest_of_the_charges_tried_at_fermi_levels": "below 2.11 eV", "formation_energy_in_r2scan_ev": 5.0, "correction_included_in_hse06_ev": 0.39, "bonds_of_the_added_P": "O at 1.80, Si at 2.23, Si at 2.33 Å", "new_bonds_between_anions": ["O62–P110 at 1.80 Å"], "unpaired_electrons_tried_in_either_method": [0, 2], "starts": {"HSE06": 1, "r²SCAN": 11}, "largest_force_ev_per_angstrom": 0.031, "relaxed_positions_of_atoms_that_moved_over_0.15_angstrom": {"N14": [6.72, 2.19, 0.55], "N19": [0.64, 1.01, 10.32], "N24": [6.94, 2.63, 6.68], "N34": [9.27, 1.09, 10.15], "O60": [5.12, 0.12, 2.08], "O62": [5.51, 10.99, 10.53], "Si78": [3.73, 10.75, 10.56], "Si103": [7.75, 1.8, 9.93], "P110": [6.69, 0.05, 9.03]}}, {"charge": "0", "unpaired_electrons": 1, "carriers": "on or beside the defect", "lowest_of_the_charges_tried_at_fermi_levels": "above 2.11 eV and below 3.19 eV", "formation_energy_in_r2scan_ev": 6.34, "bonds_of_the_added_P": "Si at 2.18, Si at 2.19 Å", "atoms_with_most_spin": [{"atom": "P110", "spin": 0.7}], "unpaired_electrons_tried_in_either_method": [1], "starts": {"HSE06": 1, "r²SCAN": 11}, "largest_force_ev_per_angstrom": 0.021, "relaxed_positions_of_atoms_that_moved_over_0.15_angstrom": {"N11": [4.8, 0.74, 6.5], "N19": [0.65, 1.0, 10.32], "N34": [9.27, 1.13, 10.22], "Si103": [7.69, 1.75, 9.88], "P110": [6.98, 0.12, 8.59]}}, {"charge": "−1", "unpaired_electrons": 0, "lowest_of_the_charges_tried_at_fermi_levels": "above 3.19 eV", "formation_energy_in_r2scan_ev": 8.89, "correction_included_in_hse06_ev": 0.17, "bonds_of_the_added_P": "Si at 2.09, Si at 2.12 Å", "unpaired_electrons_tried_in_either_method": [0], "starts": {"HSE06": 1, "r²SCAN": 7}, "largest_force_ev_per_angstrom": 0.01, "relaxed_positions_of_atoms_that_moved_over_0.15_angstrom": {"N11": [4.82, 0.76, 6.5], "N19": [0.64, 1.0, 10.32], "N34": [9.26, 1.15, 10.27], "O62": [5.45, 10.72, 10.88], "P110": [7.05, 0.12, 8.5]}}]}